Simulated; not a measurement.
{"formula": "AcCrTeO6", "space_group": "P312", "property": "orbital make-up of the electronic states", "method": {"name": "r²SCAN+U (U = 1 eV on Cr), with Löwdin's projections of the states", "program": "our DFT code", "known_error": "In our tests on eleven compounds of Cr to Ni, VASP's U, which acts on other orbitals than our DFT code's, gave the d states 1 to 9 points more of the valence edge, in one made the lowest empty state another band's, and moved the d states' centre up by up to 0.4 eV and the anion's p down by up to 0.6 in the five where those were compared, while another choice of orbitals often changes a share by 10 to 60% of itself."}, "notes": ["Our DFT code projects the states on free atoms' orbitals, made orthogonal by Löwdin's method, and our own script averages over energy, so counts and shares are approximate.", "A shell's centre is the mean energy of the middle 80% of its filled states, over all its element's atoms, and its marks are the means around their 10% and 90% points. Its count includes its share of the bonds, so a formally empty shell has one too.", "What a shell has below the lowest energy that is counted, as in the 2s bands of N, O and F, is left out, so its count can be short.", "Energies are from the valence-band top, and states are counted down to −12 eV, or −17 for Te 5s. A shell may have gaps between its marks, so its centre is a mean and needn't be a level. Weight in a distant band can pull a mark far out, and the centre too.", "The U lowers the filled states of the shell that it acts on and raises the empty ones, so these figures depend on its size.", "The shares of the highest filled and the lowest empty state are means over any states that are degenerate with them. Those within 0.3 eV can differ, since a flatter band nearby can outweigh that state.", "The rest of the states lies in shells that aren't named, such as most elements' outer s, or in no orbital, as between the atoms. Most metals' empty p shells aren't projected on, so their neighbours' counts and shares take in part of that weight.", "The d shell of Ac is wide enough to take in part of the neighbours' states, so its weight in the filled states can be too high.", "The f shell of Ac is empty in the free atom, so its count is mixed in from other states, and its weight in the filled states depends much on the projection.", "r²SCAN puts the empty f levels of Ac too low, so their share of the lowest empty states can be too high.", "These states are calculated without spin–orbit coupling, which would split Te 5p.", "The remaining notes are on the crystal's structure and ground state.", "In our tests on oxides, the gap in r²SCAN with a U missed measured ones by 0.5 eV on average, and was about as often too wide as too narrow.", "r²SCAN+U can choose the wrong magnetic order, or give one to a crystal that really has none."], "values": {"filled_shells": {"Cr 3d": {"electrons_per_atom": 4.1, "centre_eV": -1.86, "lower_mark_eV": -4.9, "upper_mark_eV": -0.1}, "Ac 6d": {"electrons_per_atom": 0.9, "centre_eV": -3.64, "lower_mark_eV": -6.2, "upper_mark_eV": -1.8}, "Ac 5f": {"electrons_per_atom": 0.4, "centre_eV": -2.97, "lower_mark_eV": -5.8, "upper_mark_eV": -1.4}, "Te 5s": {"electrons_per_atom": 0.7, "centre_eV": -9.68, "lower_mark_eV": -11.1, "upper_mark_eV": -7.8}, "Te 5p": {"electrons_per_atom": 1.2, "centre_eV": -5.98, "lower_mark_eV": -6.3, "upper_mark_eV": -4.4}, "O 2p": {"electrons_per_atom": 4.9, "centre_eV": -3.08, "lower_mark_eV": -5.8, "upper_mark_eV": -1.5}}, "shares_within_0.3_eV_of_the_valence_band_top_percent": {"Cr 3d": 60, "O 2p": 34, "Ac 6d": 1, "Te 5p": 1, "Ac 5f": 1, "Te 5s": 1, "the rest": 3}, "shares_within_0.3_eV_of_the_conduction_band_bottom_percent": {"O 2p": 30, "Te 5s": 23, "Cr 3d": 14, "Ac 5f": 3, "Ac 6d": 1, "the rest": 29}, "shares_of_the_highest_filled_state_percent": {"Cr 3d": 57, "O 2p": 38, "Ac 5f": 1, "Ac 6d": 1, "Te 5p": 1, "the rest": 3}, "shares_of_the_lowest_empty_state_percent": {"O 2p": 27, "Te 5s": 21, "Cr 3d": 12, "Ac 5f": 3, "Ac 6d": 1, "the rest": 37}}, "structure": {"cell": {"a": 5.202, "c": 5.389}, "sites": [["Cr", "1a", 0, 0, 0], ["Ac", "1d", "1/3", "2/3", 0.5], ["Te", "1e", "2/3", "1/3", 0], ["O", "6l", 0.3423, 0.0478, 0.798]], "relaxed_in": "r²SCAN+U (U = 1 eV on Cr)", "starting_structure": "a calculated one from the Alexandria database"}, "ground_state": {"method": "r²SCAN+U", "program": "our DFT code", "energy_above_hull_meV_per_atom": 0, "magnetic_order": "antiferromagnetic"}, "run_times": {"this_property": ["Our DFT code, r²SCAN+U single point with density of states (18 atoms, 75 k-points, 726-point k-mesh for the density of states, spin-polarised): 5.8 min on 16 vCPUs (Intel Xeon)."]}}